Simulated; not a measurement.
{"formula": "BiNbO4", "space_group": "P-1", "property": "point defect", "of": {"defect": "Cl on O's site", "site": ["O", "2i", 0.4943, 0.104, 0.3219]}, "method": {"name": "HSE06 supercell at one k-point, with the atoms held where r²SCAN left them after a search in PBEsol, and corrected for its size", "program": "VASP 6.6.1, with our DFT code for the band gap and the permittivities, and pydefect 0.10.1 for the correction", "known_error": "Twenty donors' levels were 0.13 eV from measured ones on average, but the eight deeper than 0.1 eV were 0.3 off and the worst 1.2."}, "notes": ["Only the nearest neighbours are listed, so longer bonds may be left out.", "In such a compound of Bi and Nb, HSE06's gap may be too wide as well as too narrow, and the levels' depths err with it.", "The remaining notes are on the crystal's structure and ground state.", "A real form can lie above another if it is made at high pressure or temperature. DFT can also misrank two forms, as r²SCAN puts rutile above anatase, and hcp Co above bcc.", "With spin–orbit coupling a gap in r²SCAN is usually too narrow, so it needn't be nearer the real one than the gap without."], "caution": "Some of these results are doubtful; see the notes after them.", "values": {"host_band_gap_eV": 3.84, "stable_charges": null, "transition_levels": [{"charges": "+1/0", "above_valence_band_eV": null, "below_conduction_band_eV": null}]}, "structure": {"cell": {"a": 5.543, "b": 7.651, "c": 7.973, "alpha": 77.79, "beta": 89.74, "gamma": 92.86}, "sites": [["Bi", "2i", 0.2169, 0.1667, 0.1264], ["Bi", "2i", 0.2651, 0.1219, 0.6282], ["Nb", "2i", 0.255, 0.6747, 0.1779], ["Nb", "2i", 0.2768, 0.6554, 0.6783], ["O", "2i", 0.0386, 0.8442, 0.6472], ["O", "2i", 0.0626, 0.4534, 0.7177], ["O", "2i", 0.0586, 0.894, 0.1765], ["O", "2i", 0.2011, 0.6704, 0.9515], ["O", "2i", 0.3434, 0.6808, 0.4472], ["O", "2i", 0.4209, 0.448, 0.2286], ["O", "2i", 0.4599, 0.1701, 0.8612], ["O", "2i", 0.4943, 0.104, 0.3219]], "relaxed_in": "r²SCAN", "starting_structure": "a measured one from the Crystallography Open Database"}, "ground_state": {"method": "r²SCAN", "program": "our DFT code", "energy_above_hull_meV_per_atom": 8, "magnetic_order": "none"}, "notes_on_the_results": {"notes": ["Charges from +1 to −1 were calculated, in a supercell of 72 atoms whose images lie 9.7 Å apart. There, at one mean-value k-point, away from Γ, VASP relaxed twelve defect structures with PBEsol, and then, with r²SCAN, the best at each charge that the defect held. A relaxation stops, often at its first step in the second functional, once it is predicted to gain under 4 meV more in the first or 8 meV in the second, and that gain is counted. One that runs out of steps may have up to 50 meV left. The size correction (after Kumagai and Oba) uses a static permittivity of 23 to 68 by axis. Of three sites it is on the one that is lowest at a charge of +1, by 0.04 and 0.59 eV in PBEsol. Its other charges were started only there, and on another site its levels may differ. Of the eight sites that O has, only three were calculated.", "VASP then ran HSE06 on two of the defect's structures and on the perfect cell, with the atoms held. Those are the states that were stable in r²SCAN or might become so, and the hybrid hasn't tested any other charge. The valence-band top is the perfect cell's highest level, moved by r²SCAN's step from its k-point to the true top, and the gap of 3.8 eV is HSE06's by our DFT code. These values leave out spin–orbit coupling, which narrows the ground state's gap by 0.11 eV.", "The study in r²SCAN has these doubts. An electron traps itself beside it by 0.36 eV, and in the perfect crystal by perhaps 0.24 eV, so the defect hardly binds it, and the energy and levels at a charge of 0 aren't counted. The hybrid ran only on its structures, so a level beside a charge of 0 isn't settled here either.", "As the Fermi level rises through the gap, the defect's charge seems to go from +1 to 0. (+1/0) isn't settled, and came out 3.47 eV above the valence-band top and 0.38 eV below the conduction-band bottom. No negative state was found to be stable in the gap (but no starting structure put a second electron into the first one's distortion).", "Counting from the valence-band top, the study from r²SCAN's energies, in the same gap, has (+1/0) at 3.49 eV. That study's energy at a charge of 0 isn't plain r²SCAN's, whose self-interaction tends to spread a carrier. The trapped electron's energy is taken from its orbital, as calculated in the same structure without that carrier. Not all of that study's levels are settled.", "At a charge of +1, it has 1 Nb at 2.61 Å, 3 Bi at 2.70 to 2.87 Å and 8 O at 2.82 to 3.06 Å, where O had 1 Nb at 2.18 Å, 3 Bi at 2.19 to 2.78 Å and 7 O at 2.62 to 3.19 Å, and lies 0.3 Å off the site. At a charge of 0, with one unpaired electron and 52% of the atoms' spin on one Nb, it has 1 Nb at 2.63 Å, 3 Bi at 2.68 to 2.85 Å and 8 O at 2.82 to 3.08 Å, where O had 1 Nb at 2.18 Å, 3 Bi at 2.19 to 2.78 Å and 7 O at 2.62 to 3.19 Å, and lies 0.3 Å off the site.", "With self-interaction taken out, the study in r²SCAN traps an electron 0.36 eV from the conduction-band bottom, at a charge of 0. Methods can differ by half an eV or more on such a carrier, even on one structure.", "At a charge of −1 the extra electrons spread widely from each of the search's usual starting structures that settled in PBEsol, whose conduction band lies too low. So four distorted starting structures were relaxed again at a k-point where that band lies 0.11 eV higher. None gave a settled structure with those electrons localised in the gap. A DX centre isn't ruled out.", "The remaining notes are on the crystal's structure and ground state.", "The crystal lies 8 meV per atom above another structure of this formula, a measured one (COD 1532718) in space group Pnna.", "Without spin–orbit coupling, a wide gap in r²SCAN of an oxide of Bi is typically within about 10% of the measured edge of absorption."]}, "run_times": {"this_property": ["Our DFT code, r²SCAN single point (24 atoms, 30 k-points): 16 s on 4 vCPUs (AMD EPYC).", "Our DFT code, HSE06 single point with band energies (24 atoms, 18 k-points, bands at 1 k-point): 85 s on 16 vCPUs (AMD EPYC).", "Our DFT code, r²SCAN single point with band energies (24 atoms, 64 k-points, bands at 4 k-points): 11 s on 16 vCPUs (AMD EPYC).", "Our DFT code, r²SCAN DFPT Γ-point phonons, permittivity and Born charges with their ground state (24 atoms, 30 k-points, further k-points of its own for the field's response): 92 s on 16 vCPUs (AMD EPYC).", "pydefect, finite-size charge corrections, 15 runs: 2 to 3 s each on 4 vCPUs, summing to 36 s.", "Its runs, timed or not, include those on the perfect crystal, and the semilocal search for the defect's structures."]}}